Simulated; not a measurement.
{"subject": "Diffusion of one Au adatom at a B step (with a triangular microfacet) of Zr(0001)", "series": ["Adatoms at a B step (with a triangular microfacet) of Zr(0001), in which the adatom changes", "Au adatoms at a B step (with a triangular microfacet) of metals' close-packed faces, in which the substrate's metal changes"], "substrate": "The cell has Zr₁₀₈ and one adatom, in 9.55 × 22.64 Å at 90°, and is 26.2 Å high. It was cut from the hcp crystal (a = 3.185 Å in PBEsol, and r²SCAN+rVV10's c/a of 1.589), with close-packed rows along x, and its lowest 54 atoms are held. The slab is the vicinal (1 0 -1 8) face, whose straight steps have no kinks and lie only four or five rows apart. The clean slab was relaxed in each semilocal method, also from one random shake, which found nothing lower by over 0.02 eV. No other reconstruction was tried, whatever the real face does.", "method": {"PBEsol": "Plane-wave PAW in the DFT code, with a cutoff of 420 eV (the middle of a smooth one), 3 × 2 k-points shifted off Γ, Gaussian smearing of 0.15 eV extrapolated to zero, and a dipole correction. Sites and saddles were run without spin, unless a test of each found a lower magnetic state. Each site and saddle is converged to 0.03 eV/Å on DFT's own forces, and each saddle's DFT curvature along its path is negative or nearly zero, unless a doubt says otherwise. Forces had an SCF tolerance of 1e-6 eV an atom, which is looser than the default. Each energy had the default, and the program's search for lower electronic states. In a magnetic slab that search keeps the order of the slab's moments.", "r²SCAN+rVV10": "Converged in the same way at its own lattice constant (+1.5%), with a cutoff of 450 eV. Its points began at PBEsol's, and it had no search of its own for other sites or paths.", "RPBE": "Converged in the same way at its own lattice constant (+2.4%), with a cutoff of 420 eV. Its points began at PBEsol's, and it had no search of its own for other sites or paths.", "search": "The learned potential PET-MAD-S v1.6.0 and then PET-OMAD-S v1.0.0, corrected to this case's 49 PBEsol points, proposed the structures. From 22 unlike places it found 8 sites and traced 9 paths between sites, and 3 exchanges with one surface atom, of which DFT followed the lowest if it came within about 0.6 eV of the hops. Every energy here is DFT's, but which sites a saddle joins, and the stability of each point in other directions, rest on that corrected potential.", "left_out": "The energies have no zero-point or thermal part, and no spin–orbit coupling. The cell is neutral, and the surface has no defects but those named."}, "known_errors": ["Against 5 measured barriers along steps, r²SCAN+rVV10's median error is 35% (0.27 eV), and against 10 measured Ehrlich–Schwoebel barriers it is 0.15 eV (120% of their mean size), with 0.68 eV the worst. PBEsol's are 39% and 136%, and RPBE's 30% and 98%. Always guessing the median measured value would err by 18% and 0.05 eV (44%), so both miss our marks. It was noticed afterwards that one measured descent probably counts from a trap at the step's brink. Counted so, r²SCAN+rVV10's median error falls to 0.10 eV (85%), which still misses. Real steps have kinks, at which descent can be easier. On flat faces, mostly of metals, r²SCAN+rVV10's barriers have a median error of 26% against 87 measurements, which misses our mark of 20%.", "Against 26 measured adsorption energies of metal atoms, nearly all on metals, r²SCAN+rVV10's median error is 26% (0.53 eV; always guessing the measured median gives 15%), and it binds too strongly in 21. That misses our mark of 10%.", "A harder search from other starts, begun on another potential, was made for 7 random cases of this sort (1 slower one had not ended, and may do worse). It changed none of 27 barriers by over 0.03 eV, and 1 more had a value in only one of the searches. Rearranged structures are only met by chance, and it met one over 0.1 eV below the usual search's lowest in none of those cases.", "In 4 random cases at steps, one more layer with a finer k-mesh and more vacuum changed barriers by a mean of 0.02 eV (4% of their mean size) and at most 0.05 eV, and adsorption energies by a mean of 0.01 eV (1% or less of their mean size) and at most 0.01 eV. It changed one case's Ehrlich–Schwoebel barriers by more, from +0.09 to -0.06 eV by a hop, and from -0.07 to -0.16 by exchange. Wider terraces weren't tried. "], "meanings": "An adsorption energy is from the clean slab and the free atom, and is negative where the atom binds. The terrace's hop runs along the step, between the first and second rows behind the edge's own. A barrier for descending counts from the lowest site at the brink, or from the terrace's if the brink has none. An Ehrlich–Schwoebel barrier is the descent's saddle less that of the terrace's hop. In an exchange the adatom takes the place of an atom of the edge, and pushes it out to the step's foot. Exchange on the terrace and along the foot isn't covered, though on some (100) faces it is the terrace's easier move.", "doubts": ["Some of these results are doubtful; see the notes after them."], "energies_eV": {"barrier for hopping on the terrace": {"PBEsol": 0.105, "r²SCAN+rVV10": 0.146, "RPBE": 0.129}, "barrier for hopping along the step's foot": {"PBEsol": 0.273, "r²SCAN+rVV10": 0.343, "RPBE": 0.291}, "barrier for descending by a hop": {"PBEsol": 0.713, "r²SCAN+rVV10": 0.695, "RPBE": 0.513}, "Ehrlich–Schwoebel barrier, by a hop": {"PBEsol": 0.695, "r²SCAN+rVV10": 0.547, "RPBE": 0.441}, "barrier for descending by exchange": {"PBEsol": 0.329, "r²SCAN+rVV10": 0.436, "RPBE": 0.479}, "Ehrlich–Schwoebel barrier, by exchange": {"PBEsol": 0.311, "r²SCAN+rVV10": 0.288, "RPBE": 0.408}, "energy at the step's foot, from the terrace": {"PBEsol": -0.315, "r²SCAN+rVV10": -0.384, "RPBE": -0.163}, "adsorption energy at the step's foot": {"PBEsol": -4.997, "r²SCAN+rVV10": -5.084, "RPBE": -3.966}}, "agreement_between_methods": ["The barrier for hopping along the step's foot spans 0.070 eV among these 3 methods, or 23% of their mean size.", "The adsorption energy at the step's foot spans 1.118 eV among these 3 methods, or 24% of their mean size.", "Of descent by a hop and descent by exchange, descent by exchange is lower in PBEsol, r²SCAN+rVV10 and RPBE.", "They agree on the sign of each energy that more than one of them gives."], "rates_per_second": {"about": "At 25, 100, 250 and 400 °C, for crossing one copy of that saddle from the site that its barrier counts from, by transition-state theory with no tunnelling or recrossing. Every method takes PBEsol's prefactors, which treat the adatom alone, on a held slab, as a quantum harmonic oscillator. The prefactors haven't been checked against measurements, and an error of 0.1 eV in a barrier changes a rate 49-fold at 25 °C and 5.6-fold at 400 °C.", "hopping on the terrace": {"prefactor": "1.3e12, 1.3e12, 1.3e12, 1.3e12 (from vibrations of 1.6, 1.7 and 3.1 THz at the site, and 2.2 and 3.0 THz across the saddle)", "note": "The barrier is under 3 kT from 250 °C in PBEsol and RPBE, and from 400 °C in r²SCAN+rVV10. The motion is then no longer by separate hops, and the rate is only a scale.", "PBEsol": "2.2e10, 5.1e10, 1.3e11, 2.2e11", "r²SCAN+rVV10": "4.5e9, 1.4e10, 5.2e10, 1.1e11", "RPBE": "8.8e9, 2.4e10, 7.6e10, 1.4e11", "fastest_over_slowest": "4.9, 3.6, 2.5, 2"}, "hopping along the step's foot": {"prefactor": "9.6e11, 9.6e11, 9.6e11, 9.6e11 (from vibrations of 1.7, 1.9 and 2.5 THz at the site, and 2.7 and 3.2 THz across the saddle)", "PBEsol": "2.3e7, 2.0e8, 2.3e9, 8.7e9", "r²SCAN+rVV10": "1.5e6, 2.2e7, 4.8e8, 2.6e9", "RPBE": "1.2e7, 1.1e8, 1.5e9, 6.4e9", "fastest_over_slowest": "15, 8.8, 4.7, 3.3"}, "descending by a hop": {"prefactor": "1.6e12, 1.6e12, 1.6e12, 1.6e12 (from vibrations of 1.6, 1.8 and 3.1 THz at the site, and 1.8 and 3.0 THz across the saddle)", "PBEsol": "1.4e0, 3.8e2, 2.2e5, 7.4e6", "r²SCAN+rVV10": "2.9e0, 6.6e2, 3.3e5, 1.0e7", "RPBE": "3.5e3, 1.9e5, 1.8e7, 2.3e8", "fastest_over_slowest": "2.4e3, 5.0e2, 84, 31"}, "descending by exchange": {"prefactor": "1.3e12, 1.3e12, 1.3e12, 1.3e12 (assumed to be that for hopping on the terrace, so these rates may be tenfold off or more)", "PBEsol": "3.7e6, 4.8e7, 9.0e8, 4.6e9", "r²SCAN+rVV10": "5.7e4, 1.7e6, 8.4e7, 7.2e8", "RPBE": "1.1e4, 4.5e5, 3.2e7, 3.4e8", "fastest_over_slowest": "3.4e2, 1.1e2, 28, 13"}}, "sites_and_saddles_in_PBEsol": {"terrace site": {"nearest_neighbours_A": "2 Zr at 2.75, 1 Zr at 2.76", "distance_beyond_the_edge's_row_A": -3.67, "height_over_the_edge's_row_A": 2.09, "most_displaced_atom_of_the_slab": "Zr, by 0.06 Å", "adatom's_Hirshfeld_moment_muB": 0.0, "change_in_the_work_function_eV": 0.0, "atoms_around_the_adatom_A": "Au 0.00 0.00 0.00; Zr -0.01 -1.45 -2.33; Zr 1.62 1.43 -1.70; Zr -1.63 1.43 -1.70; Zr 3.18 -1.42 -2.28; Zr -3.19 -1.42 -2.28"}, "saddle on the terrace": {"energy_over_the_terrace_site_eV": 0.105, "nearest_neighbours_A": "2 Zr at 2.70, 1 Zr at 3.03", "distance_beyond_the_edge's_row_A": -4.17, "height_over_the_edge's_row_A": 2.04, "most_displaced_atom_of_the_slab": "Zr, by 0.20 Å", "adatom's_Hirshfeld_moment_muB": 0.0, "change_in_the_work_function_eV": 0.01, "adatom's_rough_share_of_the_motion_along_the_path": 0.87, "atoms_around_the_adatom_A": "Au 0.00 0.00 0.00; Zr 0.71 2.04 -1.61; Zr -1.09 -1.01 -2.25; Zr 2.06 -0.88 -2.04; Zr -2.49 1.82 -1.46; Zr 0.57 0.45 -4.34"}, "site at the brink": {"energy_over_the_terrace_site_eV": 0.087, "nearest_neighbours_A": "1 Zr at 2.72, 2 Zr at 2.76", "distance_beyond_the_edge's_row_A": -0.86, "height_over_the_edge's_row_A": 2.01, "most_displaced_atom_of_the_slab": "Zr, by 0.10 Å", "adatom's_Hirshfeld_moment_muB": 0.0, "change_in_the_work_function_eV": 0.06, "atoms_around_the_adatom_A": "Au 0.00 0.00 0.00; Zr -0.01 -1.43 -2.32; Zr 1.63 1.35 -1.77; Zr -1.64 1.35 -1.77; Zr 3.18 -1.35 -2.21; Zr -3.20 -1.35 -2.21"}, "saddle of the descent by a hop": {"energy_over_the_terrace_site_eV": 0.8, "nearest_neighbours_A": "2 Zr at 2.71", "distance_beyond_the_edge's_row_A": 1.29, "height_over_the_edge's_row_A": 1.8, "most_displaced_atom_of_the_slab": "Zr, by 0.05 Å", "adatom's_Hirshfeld_moment_muB": 0.0, "change_in_the_work_function_eV": 0.13, "adatom's_rough_share_of_the_motion_along_the_path": 0.97, "atoms_around_the_adatom_A": "Au 0.00 0.00 0.00; Zr -1.58 -0.84 -2.03; Zr 1.58 -0.84 -2.03; Zr 0.00 0.38 -4.24; Zr 0.00 -3.53 -2.54; Zr -1.59 3.02 -3.46; Zr 1.59 3.02 -3.46"}, "saddle of the descent by exchange": {"energy_over_the_terrace_site_eV": 0.416, "nearest_neighbours_A": "1 Zr at 2.70, 1 Zr at 2.77, 1 Zr at 2.87, 1 Zr at 2.93", "distance_beyond_the_edge's_row_A": -1.06, "height_over_the_edge's_row_A": 1.5, "most_displaced_atom_of_the_slab": "Zr, by 1.04 Å, with its neighbours 1 Au at 2.70, 1 Zr at 2.85, 1 Zr at 2.89, 1 Zr at 3.08, 1 Zr at 3.12, 1 Zr at 3.39, 1 Zr at 3.40 Å", "adatom's_Hirshfeld_moment_muB": 0.0, "change_in_the_work_function_eV": 0.1, "adatom's_rough_share_of_the_motion_along_the_path": 0.34, "atoms_around_the_adatom_A": "Au 0.00 0.00 0.00; Zr -0.51 2.39 -1.14; Zr 1.35 -1.61 -1.80; Zr -1.93 -1.34 -1.66; Zr 2.37 1.18 -1.26; Zr -0.29 0.12 -3.64; Zr -3.41 1.36 -1.25"}, "site at the step's foot": {"energy_over_the_terrace_site_eV": -0.315, "nearest_neighbours_A": "1 Zr at 2.82, 2 Zr at 2.85, 2 Zr at 2.96", "distance_beyond_the_edge's_row_A": 2.46, "height_over_the_edge's_row_A": -0.21, "most_displaced_atom_of_the_slab": "Zr, by 0.07 Å", "adatom's_Hirshfeld_moment_muB": 0.0, "change_in_the_work_function_eV": 0.08, "atoms_around_the_adatom_A": "Au 0.00 0.00 0.00; Zr 0.00 -1.25 -2.53; Zr -1.63 1.49 -1.80; Zr 1.63 1.49 -1.80; Zr -1.60 -2.47 -0.30; Zr 1.60 -2.47 -0.30"}, "saddle along the step's foot": {"energy_over_the_terrace_site_eV": -0.042, "nearest_neighbours_A": "1 Zr at 2.66, 1 Zr at 2.70, 2 Zr at 2.88", "distance_beyond_the_edge's_row_A": 2.3, "height_over_the_edge's_row_A": -0.41, "most_displaced_atom_of_the_slab": "Zr, by 0.46 Å", "adatom's_Hirshfeld_moment_muB": 0.0, "change_in_the_work_function_eV": 0.05, "adatom's_rough_share_of_the_motion_along_the_path": 0.72, "atoms_around_the_adatom_A": "Au 0.00 0.00 0.00; Zr 0.01 1.92 -1.84; Zr 0.01 -2.70 0.03; Zr -1.59 -1.08 -2.13; Zr 1.60 -1.08 -2.13; Zr -3.15 1.56 -1.46; Zr 3.16 1.56 -1.46; Zr -3.21 -2.42 -0.07; Zr 3.22 -2.42 -0.07"}}, "clean_surface": {"work_function_eV": {"PBEsol": 3.9, "r²SCAN+rVV10": 3.82, "RPBE": 3.65}, "largest_Hirshfeld_moment_of_an_atom_muB": {"PBEsol": 0.0, "r²SCAN+rVV10": 0.97, "RPBE": 0.48}}, "free_atom": {"moment_muB": {"PBEsol": 1.0, "r²SCAN+rVV10": 1.0, "RPBE": 1.0}}, "notes_on_the_results": {"doubts": ["For the terrace site, saddle on the terrace, site at the brink, saddle of the descent by a hop, site at the step's foot, saddle along the step's foot and clean slab, the program warned in RPBE that it couldn't confirm the electronic state as the lowest.", "The clean slab is magnetic in r²SCAN+rVV10 (up to 0.97 μB on an atom) and RPBE (up to 0.48 μB on an atom), but not in PBEsol. That magnetism may be an error of the functional, which its values then carry."]}, "run_times": ["r²SCAN+rVV10 relaxation of a bulk metal in the DFT code (2 atoms): 15 s on 8 vCPUs (AMD EPYC).", "r²SCAN+rVV10 relaxation of a clean slab (108 atoms): 308 s on one H100.", "PBEsol relaxation of a bulk metal in the DFT code (2 atoms): 10 s on 8 vCPUs (AMD EPYC).", "PBEsol relaxation of a clean slab, 2 runs (108 atoms): 24 to 37 s each on one H100.", "search for sites and paths on the learned potential PET-MAD-S v1.6.0 (109 atoms): 852 s on 8 vCPUs (Intel Xeon).", "PBEsol single points that steer the search in the DFT code, 8 runs (109 atoms): 21 to 35 s each on one H100.", "search for sites and paths on the learned potential PET-OMAD-S v1.0.0, corrected to the DFT points so far (109 atoms): 319 s on 16 vCPUs (Intel Xeon).", "search for sites and paths on the learned potential PET-OMAD-S v1.0.0, corrected to the DFT points so far, 3 runs (109 atoms): 248 to 499 s each on 8 vCPUs (AMD EPYC, Intel Xeon).", "PBEsol points that settle a minimum, and its search for lower states, in the DFT code, 4 runs (109 atoms): 43 to 50 s each on one H100.", "PBEsol points that settle a saddle, and its search for lower states, in the DFT code, 4 runs (109 atoms): 44 to 57 s each on one H100.", "PBEsol single point of a clean slab, with the search for lower states, in the DFT code (108 atoms): 32 s on one H100.", "PBEsol states of a free atom in the DFT code (1 atoms): 10 s on 8 vCPUs (AMD EPYC).", "PBEsol single points for the adatom's vibrations in the DFT code, 6 runs (109 atoms): 28 to 34 s each on one H100.", "r²SCAN+rVV10 single point of a clean slab, with the search for lower states, in the DFT code (108 atoms): 64 s on one H100.", "r²SCAN+rVV10 states of a free atom in the DFT code (1 atoms): 21 s on 8 vCPUs (AMD EPYC).", "r²SCAN+rVV10 points that settle a minimum, and its search for lower states, in the DFT code, 3 runs (109 atoms): 87 to 90 s each on one H100.", "r²SCAN+rVV10 points that settle a saddle, and its search for lower states, in the DFT code, 4 runs (109 atoms): 104 to 138 s each on one H100.", "RPBE relaxation of a bulk metal in the DFT code (2 atoms): 9 s on 8 vCPUs (AMD EPYC).", "RPBE relaxation of a clean slab, 2 runs (108 atoms): 90 to 130 s each on one H100.", "RPBE single point of a clean slab, with the search for lower states, in the DFT code (108 atoms): 110 s on one H100.", "RPBE states of a free atom in the DFT code (1 atoms): 9 s on 8 vCPUs (AMD EPYC).", "RPBE points that settle a minimum, and its search for lower states, in the DFT code, 3 runs (109 atoms): 92 to 108 s each on one H100.", "RPBE points that settle a saddle, and its search for lower states, in the DFT code, 4 runs (109 atoms): 110 to 120 s each on one H100."]}